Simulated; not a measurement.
{"formula": "Ni6Cu5Sb", "space_group": "P2/m", "property": "plasma frequency and Fermi velocity", "method": {"name": "r²SCAN", "program": "The DFT code and BoltzTraP2 26.3.1", "known_error": "In our tests on 28 metals, its plasma frequencies missed the measured ones by 13% in the median and were mostly too high, most of all in the magnets Fe and FeSn, at 1.7 and 2.6 times the measured."}, "notes": ["BoltzTraP2 interpolated the bands from 8380 irreducible k-points. The sums over the Fermi surface are at 300 K, without spin–orbit coupling. The plasma frequency is Drude's, unscreened. All electrons are taken to have one mean free path λ, which isn't calculated. Correlations that make electrons heavier are left out."], "values": {"plasma_frequency_eV": 4.32, "rms_fermi_velocity_1e5_m_per_s": 3.99, "resistivity_times_mean_free_path_1e-16_ohm_m2": 11.7, "lowest_plasma_frequency_eV": 3.69, "highest_plasma_frequency_eV": 5.13, "resistivity_times_mean_free_path_along_best_axis_1e-16_ohm_m2": 8.82, "resistivity_times_mean_free_path_along_worst_axis_1e-16_ohm_m2": 14.9}, "structure": {"cell": {"a": 4.254, "b": 5.266, "c": 6.226, "beta": 95.69}, "sites": [["Ni", "2i", 0, 0.2414, 0], ["Ni", "4o", 0.3404, 0.2442, 0.662], ["Cu", "1d", 0.5, 0, 0], ["Cu", "2m", 0.1584, 0, 0.3347], ["Cu", "2n", 0.1562, 0.5, 0.3432], ["Sb", "1e", 0.5, 0.5, 0]], "relaxed_in": "r²SCAN", "starting_structure": "a calculated one from the Alexandria database"}, "ground_state": {"method": "r²SCAN", "program": "dft", "energy_above_hull_meV_per_atom": 61, "magnetic_order": "none"}, "notes_on_the_results": {"notes": ["The plasma frequency is 5.13 eV at 18° from the normal to the bc plane, 3.99 along b and 3.69 at 18° from c, with a root mean square of 4.32. On their own k-mesh, these sums have 0.52 states per eV and atom at the Fermi level.", "The resistivity times λ is 8.82 × 10⁻¹⁶ Ω m² at 19° from the normal to the bc plane, 13.1 along b and 14.9 at 19° from c, with a harmonic mean of 11.7."]}, "run_times": {"this_property": ["r²SCAN single point with band energies, 25 runs (12 atoms, 324 k-points): from 15 s (bands at 320 k-points) to 85 s (bands at 698 k-points) on 16 vCPUs, summing to 14 min.", "BoltzTraP2, band interpolation and Boltzmann transport, 4 runs (12 atoms, 9 bands): from 7 s (165 irreducible k-points) to 64 s (3,020 irreducible k-points) on 4 vCPUs (AMD EPYC), summing to 88 s.", "BoltzTraP2, band interpolation and Boltzmann transport (12 atoms, 9 bands, 8,380 irreducible k-points): 3.1 min on 32 vCPUs (AMD EPYC).", "Together these used 5.6 vCPU-hours."]}}